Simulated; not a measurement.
{"formula": "K2Li2ThSe4", "space_group": "C2/m", "property": "refractive index and optical absorption", "method": {"name": "r²SCAN+rVV10 by independent particles, moved to HSE06's gap, without excitons, local fields, phonons or spin–orbit coupling", "program": "dft", "known_error": "In our tests on 54 crystals with direct gaps over 1.2 eV, it missed the refractive index measured below the gap by 3% on average, while Abbe numbers were about a quarter too high, and absorption near the edge was often only half the measured."}, "notes": ["The onsets share the error of HSE06's gap. In our tests on 150 semiconductors to which it gave 1 to 4 eV, HSE06 missed the measured gap by 0.3 eV on average, and was up to about 1 eV too narrow in ionic ones.", "Coordinates of k are in the reciprocal axes of the conventional cell.", "The remaining notes are on the crystal's structure and ground state.", "The gap in r²SCAN+rVV10 is typically 20 to 30% too narrow, by our tests."], "caution": "Some of these results are doubtful; see the notes after them.", "structure": {"cell": {"a": 15.486, "b": 4.279, "c": 7.764, "beta": 110.66}, "sites": [["K", "4i", 0.1387, 0, 0.5633], ["Li", "4i", 0.316, 0, 0.01], ["Th", "2a", 0, 0, 0], ["Se", "4i", 0.1994, 0, 0.1786], ["Se", "4i", 0.4822, 0, 0.2421]], "relaxed_in": "r²SCAN+rVV10", "starting_structure": "a calculated one from the Alexandria database"}, "values": {"refractive_index_at_long_wavelengths": 2.21, "electronic_permittivity": 4.87, "refractive_index_at_589_nm": 2.34, "refractive_index_at_589_nm_by_polarisation": {"at 10° from c": 2.28, "at 11° from a": 2.34, "along b": 2.39}, "birefringence_at_long_wavelengths": 0.086, "birefringence_at_589_nm": 0.107, "abbe_number": 12, "onset_of_direct_absorption_at_1_per_μm_eV": 3.14, "onset_above_band_gap_eV": 0.2, "onset_of_direct_absorption_at_10_per_μm_eV": 3.68, "direct_absorption_at_589_nm_per_μm": 0, "efficiency_of_an_ideal_solar_cell_0.5_μm_thick_by_direct_absorption_percent": 3.4}, "ground_state": {"method": "r²SCAN+rVV10", "program": "dft", "energy_above_hull_meV_per_atom": 12, "magnetic_order": "none"}, "notes_on_the_results": {"notes": ["Every transition is moved up by 0.35 eV, which makes the least direct gap 2.94 eV, as in HSE06. That is also its band gap.", "The transition across r²SCAN+rVV10's least direct gap, at the zone-boundary point k = (1, 0, 0), is forbidden or nearly so: its Kane energy 2|p|²/m is under 0.01 eV. The first transition at that point whose mean Kane energy is 1 eV or more lies 0.74 eV higher.", "Some polarisation reaches 1 per μm at 3.09 eV, and at 3.75 eV all of them do, a spread of 0.66 eV. The first polarisation lies at 7° from c and the last perpendicular to the bc plane, 82° apart.", "Up to 10 eV, the mean ε₂, smoothed by 0.1 eV, has peaks of 7.7 at 4.8 eV and 7.4 at 7.0 eV.", "Sunlight (AM1.5G) offers 2.2 mA/cm² above the band gap of 2.94 eV, of which a film 500 nm thick on a mirror, with no reflection at its front, absorbs 1.4. With only the radiative loss of a perfect absorber with that gap, a film's efficiency would be 3.4%.", "Spin–orbit coupling, which is left out, narrows the least direct gap by 0.06 eV, and may move the onsets by as much."]}, "run_times": {"this_property": ["HSE06 single point with band energies (9 atoms, 48 k-points, bands at 5 k-points): 14 s on 16 vCPUs (AMD EPYC).", "r²SCAN+rVV10 single point with independent-particle optics (9 atoms, 80 k-points, 106 bands, k·p interpolation between the k-points): 63 s on 4 vCPUs (Intel Xeon).", "r²SCAN+rVV10 single point with independent-particle optics (9 atoms, 80 k-points, 1 k-point for the optics, 32 empty bands): 31 s on 4 vCPUs (Intel Xeon).", "Together these used 10 vCPU-minutes."]}}